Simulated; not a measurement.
{"material": "P4/mbm V₃B₂(100) on P6₃/mmc Cr₂AlC(10-10)", "family": "joints between two conductors", "design": {"substrate": "Cr2AlC", "film": "V3B2", "fit": 1}, "method": "One abrupt interface between two stoichiometric slabs in vacuum, at 0 K, with the film strained to the substrate. Indices are on the axes of each space group's standard setting. Each crystal was relaxed beforehand in r²SCAN+rVV10 in VASP. The learned potential PET-MAD ranked its faces and endings, and with D3 chose the arrangement, and but for magnetic metals and some other magnets set the film's thinning and inner displacements and each slab's far face, which DFT holds as they are. r²SCAN+rVV10 in our DFT code (PAW, 480 eV, dipole correction) relaxed up to 6 Å on each side of the interface, and the same atoms of each slab alone, for up to three pairs of endings. The values are those of the pair with the highest work of separation less the cost of its two cuts, which is the potential's less what the bare slabs gain in DFT.", "check_against_measurements": {"summary": "The works were compared with published values for 30 pairs. The 6 pairs of solid elements, whose values rest on estimated surface energies, were 0.27 J/m² off (root mean square), but the 24 of a metal on a carbide, nitride or boride, mostly measured as liquid drops and then raised by 28% (the median by which the solid metals' calculated surface energies exceed their liquids' measured surface tensions), were 1.3 J/m² too high on average, and their differences hardly beat predicting none (1.15 against 1.26 J/m²). The work functions of 41 faces, nearly all of elements, were 0.31 eV off, and 0.11 eV too low on average. Works between other compounds, and the distance, are unchecked. About a fifth of the library was added after this comparison: most of its magnets, ordered alloys and semimetals, every crystal of over 24 atoms, and those with Pr, Nd or a noble gas.", "properties": {"work of separation": {"bar": "missed, with an error in a change of 1.18 J/m², against a bar of 0.45 and 1.44 for predicting no change", "least_change_taken_as_resolved": "1.45 J/m²"}, "contact potential": {"bar": "missed, with an error in a change of 0.41 eV, against a bar of 0.30 and 0.82 for predicting no change", "least_change_taken_as_resolved": "0.45 eV"}}}, "warnings": ["Cr₂AlC is taken to have no magnetic order, and so has no spin here, whether or not r²SCAN would give it a moment.", "Nothing tests how far the two crystals would react in time, or whether this interface could be grown. Other faces, endings or oxygen contents can give very different values."], "caution": "Some of these results are doubtful; see the notes after them.", "substrate": {"formula": "Cr2AlC", "space_group": "P6_3/mmc", "lattice_lengths_A": [2.824, 2.824, 12.603], "face": "(10-10)", "cells_in_the_ending": 1, "outer_planes_before_relaxing": "Al, Cr₂ at 0.8 Å, C₂ at 1.6 Å, Cr₂Al at 2.4 Å", "on_the_relaxed_bare_face": "each element's outermost atom lies at a depth of 0.0 Å for Al, 1.0 Å for Cr and 1.4 Å for C", "bare_work_function_eV": 4.44}, "film": {"formula": "V3B2", "space_group": "P4/mbm", "lattice_lengths_A": [5.698, 5.698, 3.003], "face": "(100)", "cells_in_the_ending": 1, "outer_planes_before_relaxing": "V, B at 0.4 Å, V at 1.0 Å, B at 1.6 Å", "on_the_relaxed_bare_face": "each element's outermost atom lies at a depth of 0.0 Å for V and 0.3 Å for B", "note": "The lattice lengths are the unstrained crystal's, and the bare levels the strained film's.", "bare_work_function_eV": 4.15}, "fit": "4 cells of V₃B₂(100) on 2 of Cr₂AlC(10-10), with [010] along [1-210], in 71.2 Å² and 160 atoms; the film is strained by +4.9% and −0.9% in the plane and −0.5% along its normal", "values": {"work_of_separation_J_per_m2": 3.65, "shortest_distance_across_A": 2.05, "contact_potential_eV": -0.29}, "standard_errors": {}, "definitions": {"work_of_separation_J_per_m2": "The energy to part the interface into two relaxed slabs, with the film still strained.", "shortest_distance_across_A": "The shortest distance between an atom of the substrate and one of the film.", "contact_potential_eV": "The film's work function less the substrate's, on the bare faces that join."}, "search": ["the learned potential PET-MAD, with D3's dispersion, relaxed 30 placings of 3 pairs of endings, and has a work of separation of 3.85 J/m² for this one", "Cr₂AlC ends, before relaxing and in one cell of its face, in Al, Cr₂ at 0.8 Å, C₂ at 1.6 Å, Cr₂Al at 2.4 Å", "V₃B₂ ends, before relaxing and in one cell of its face, in V, B at 0.4 Å, V at 1.0 Å, B at 1.6 Å"], "other_endings": ["in the same DFT with V₃B₂ ending in V, B at 0.6 Å, V at 1.0 Å, V at 1.8 Å, which ranks 0.50 J/m² behind: contact potential −0.86 eV and work of separation 3.20 J/m², with a bare work function of 3.58 eV for V₃B₂ and B–Cr nearest across (its joined cell's furthest atom, of Al, moved 1.39 Å; less sure, for a rearranged joined cell)", "in the same DFT with V₃B₂ ending in B, V at 0.4 Å, V at 1.2 Å, B at 1.6 Å, which ranks 0.87 J/m² behind: contact potential +0.23 eV and work of separation 2.83 J/m², with a bare work function of 4.67 eV for V₃B₂ and B–Cr nearest across (its joined cell's furthest atom, of Al, moved 0.88 Å)"], "bonding": "shortest distance across 2.05 Å (B–Cr, the film's atom first); contacts within 1.17 times their covalent radii and 0.7 Å of both atoms' shortest: B–Cr 4.2 per nm² at 2.05–2.21 Å, V–C 2.8 per nm² at 2.15–2.18 Å, B–Al 4.2 per nm² at 2.17–2.39 Å, V–Cr 15.5 per nm² at 2.29–2.88 Å, V–Al 9.8 per nm² at 2.45–2.94 Å", "structure": {"cell_A": [[5.648, 0.0, 0.0], [0.0, 12.603, 0.0], [0.0, 0.0, 38.4]], "symbols": "Al Cr Cr C C Cr Cr Al Cr Cr Al C C Cr Cr Al Cr Cr Al C C Cr Cr Al Cr Cr Al C C Cr Cr Al Cr Cr Al C C Cr Cr Al Al Cr Cr C C Cr Cr Al Cr Cr Al C C Cr Cr Al Cr Cr Al C C Cr Cr Al Cr Cr Al C C Cr Cr Al Cr Cr Al C C Cr Cr Al V B V B V V B V B V V B V B V V B V B V V B V B V V B V B V V B V B V V B V B V V B V B V V B V B V V B V B V V B V B V V B V B V V B V B V V B V B V V B V B V", "substrate_atoms": 80, "positions_from_the_learned_potential_A": [[0.0, 9.45, 7.42], [1.41, 7.42, 8.32], [1.41, 11.49, 8.32], [5.65, 0.09, 8.76], [0.0, 6.22, 8.76], [1.41, 5.28, 9.71], [1.41, 1.02, 9.71], [1.41, 9.45, 9.78], [0.0, 7.34, 10.5], [0.0, 11.56, 10.5], [5.65, 3.15, 10.38], [1.41, 0.04, 11.32], [1.41, 6.26, 11.32], [2.83, 5.21, 12.14], [2.83, 1.1, 12.14], [2.82, 9.45, 12.15], [1.41, 7.36, 12.94], [1.41, 11.54, 12.94], [1.41, 3.15, 12.92], [0.0, 0.0, 13.74], [0.0, 6.3, 13.74], [1.42, 5.24, 14.54], [1.41, 1.06, 14.56], [1.41, 9.46, 14.58], [0.02, 7.42, 15.33], [5.64, 11.5, 15.35], [5.64, 3.13, 15.31], [1.39, 12.55, 16.18], [1.43, 6.37, 16.15], [2.87, 5.29, 16.91], [2.81, 1.03, 16.99], [2.8, 9.48, 17.17], [1.46, 7.38, 17.81], [1.4, 11.57, 17.83], [1.42, 3.04, 17.64], [5.58, 12.49, 18.67], [5.65, 6.31, 18.48], [0.16, 6.68, 20.31], [1.23, 1.12, 19.28], [0.09, 3.26, 20.05], [2.83, 9.45, 7.42], [4.24, 7.42, 8.32], [4.24, 11.49, 8.32], [2.82, 0.09, 8.76], [2.83, 6.22, 8.76], [4.24, 5.28, 9.71], [4.24, 1.02, 9.71], [4.24, 9.45, 9.78], [2.82, 7.34, 10.5], [2.83, 11.56, 10.5], [2.82, 3.15, 10.38], [4.24, 0.04, 11.32], [4.24, 6.26, 11.32], [0.0, 5.21, 12.14], [0.0, 1.1, 12.14], [5.65, 9.45, 12.15], [4.24, 7.36, 12.94], [4.24, 11.54, 12.94], [4.24, 3.15, 12.92], [2.82, 0.0, 13.74], [2.82, 6.3, 13.74], [4.24, 5.24, 14.54], [4.23, 1.05, 14.56], [4.24, 9.46, 14.59], [2.83, 7.43, 15.32], [2.81, 11.5, 15.36], [2.83, 3.14, 15.32], [4.22, 12.54, 16.18], [4.26, 6.37, 16.13], [0.02, 5.24, 16.88], [5.62, 1.03, 16.94], [0.01, 9.48, 17.13], [4.27, 7.42, 17.74], [4.16, 11.55, 17.85], [4.2, 3.13, 17.69], [2.76, 0.04, 18.71], [2.91, 6.43, 18.61], [4.23, 5.16, 19.12], [4.27, 1.14, 19.23], [1.54, 5.09, 19.05], [5.63, 3.39, 30.98], [4.21, 1.81, 30.64], [1.98, 1.81, 30.26], [5.47, 1.81, 29.47], [3.77, 3.39, 29.12], [0.96, 3.39, 28.33], [2.57, 1.82, 27.98], [4.77, 1.81, 27.3], [1.31, 1.81, 26.7], [2.94, 3.39, 26.33], [0.12, 3.39, 25.5], [4.13, 1.81, 25.13], [1.94, 1.81, 24.52], [5.4, 1.81, 23.86], [3.78, 3.39, 23.49], [0.96, 3.4, 22.72], [2.63, 1.82, 22.36], [4.77, 1.68, 21.65], [1.35, 1.82, 21.23], [2.9, 3.34, 20.62], [5.63, 6.54, 30.98], [4.21, 4.96, 30.64], [1.98, 4.96, 30.26], [5.47, 4.97, 29.47], [3.77, 6.54, 29.12], [0.96, 6.54, 28.33], [2.57, 4.97, 27.98], [4.77, 4.96, 27.3], [1.31, 4.97, 26.7], [2.94, 6.54, 26.33], [0.11, 6.54, 25.51], [4.13, 4.97, 25.13], [1.95, 4.96, 24.52], [5.39, 4.97, 23.87], [3.77, 6.56, 23.51], [0.97, 6.56, 22.78], [2.61, 4.97, 22.33], [4.76, 5.0, 21.69], [1.3, 5.02, 21.2], [2.86, 6.61, 20.73], [5.63, 9.69, 30.98], [4.21, 8.12, 30.64], [1.98, 8.11, 30.26], [5.47, 8.12, 29.47], [3.77, 9.69, 29.12], [0.96, 9.69, 28.33], [2.57, 8.12, 27.98], [4.77, 8.12, 27.3], [1.31, 8.12, 26.7], [2.94, 9.69, 26.33], [0.12, 9.69, 25.5], [4.13, 8.12, 25.13], [1.94, 8.13, 24.52], [5.39, 8.12, 23.86], [3.79, 9.69, 23.48], [0.94, 9.7, 22.72], [2.61, 8.16, 22.33], [4.75, 8.22, 21.62], [1.32, 8.14, 21.18], [2.8, 9.72, 20.67], [5.63, 0.24, 30.98], [4.21, 11.27, 30.64], [1.98, 11.26, 30.26], [5.47, 11.27, 29.47], [3.77, 0.24, 29.12], [0.96, 0.24, 28.33], [2.57, 11.27, 27.98], [4.77, 11.27, 27.3], [1.31, 11.27, 26.7], [2.94, 0.24, 26.33], [0.12, 0.24, 25.5], [4.14, 11.26, 25.12], [1.94, 11.26, 24.52], [5.38, 11.26, 23.84], [3.79, 0.23, 23.5], [0.96, 0.21, 22.73], [2.66, 11.21, 22.33], [4.8, 11.27, 21.46], [1.36, 11.2, 21.23], [2.82, 0.18, 20.82]], "relaxed_positions_A": [[0.0, 9.45, 7.42], [1.41, 7.42, 8.32], [1.41, 11.49, 8.32], [5.65, 0.09, 8.76], [0.0, 6.22, 8.76], [1.41, 5.28, 9.71], [1.41, 1.02, 9.71], [1.41, 9.45, 9.78], [0.0, 7.34, 10.5], [0.0, 11.56, 10.5], [5.65, 3.15, 10.38], [1.41, 0.04, 11.32], [1.41, 6.26, 11.32], [2.83, 5.21, 12.14], [2.83, 1.1, 12.14], [2.82, 9.45, 12.15], [1.41, 7.36, 12.94], [1.41, 11.54, 12.94], [1.41, 3.15, 12.92], [0.0, 0.0, 13.74], [0.0, 6.3, 13.74], [1.42, 5.25, 14.56], [1.41, 1.04, 14.59], [1.41, 9.46, 14.6], [0.01, 7.41, 15.34], [5.64, 11.5, 15.37], [5.63, 3.14, 15.3], [1.39, 12.54, 16.22], [1.43, 6.37, 16.18], [2.86, 5.28, 16.91], [2.81, 1.04, 16.98], [2.81, 9.48, 17.25], [1.46, 7.33, 17.84], [1.39, 11.62, 17.91], [1.39, 3.05, 17.61], [5.61, 12.61, 18.72], [5.66, 6.26, 18.52], [0.18, 6.68, 20.35], [1.31, 1.23, 19.3], [0.08, 3.25, 20.16], [2.83, 9.45, 7.42], [4.24, 7.42, 8.32], [4.24, 11.49, 8.32], [2.82, 0.09, 8.76], [2.83, 6.22, 8.76], [4.24, 5.28, 9.71], [4.24, 1.02, 9.71], [4.24, 9.45, 9.78], [2.82, 7.34, 10.5], [2.83, 11.56, 10.5], [2.82, 3.15, 10.38], [4.24, 0.04, 11.32], [4.24, 6.26, 11.32], [0.0, 5.21, 12.14], [0.0, 1.1, 12.14], [5.65, 9.45, 12.15], [4.24, 7.36, 12.94], [4.24, 11.54, 12.94], [4.24, 3.15, 12.92], [2.82, 0.0, 13.74], [2.82, 6.3, 13.74], [4.24, 5.26, 14.56], [4.23, 1.03, 14.58], [4.24, 9.46, 14.61], [2.83, 7.42, 15.34], [2.81, 11.51, 15.38], [2.83, 3.15, 15.31], [4.22, 12.52, 16.22], [4.25, 6.39, 16.15], [0.01, 5.24, 16.88], [5.61, 1.03, 16.95], [0.02, 9.49, 17.25], [4.27, 7.38, 17.82], [4.19, 11.59, 17.93], [4.18, 3.15, 17.68], [2.78, 0.07, 18.72], [2.91, 6.38, 18.66], [4.24, 5.13, 19.14], [4.25, 1.22, 19.26], [1.57, 5.02, 19.11], [5.64, 3.36, 31.08], [4.22, 1.78, 30.75], [1.99, 1.78, 30.37], [5.48, 1.79, 29.58], [3.78, 3.36, 29.23], [0.97, 3.36, 28.44], [2.58, 1.79, 28.09], [4.77, 1.78, 27.41], [1.32, 1.79, 26.81], [2.95, 3.36, 26.44], [0.12, 3.36, 25.61], [4.14, 1.78, 25.22], [1.95, 1.78, 24.62], [5.4, 1.78, 23.96], [3.78, 3.36, 23.6], [0.95, 3.37, 22.81], [2.61, 1.78, 22.44], [4.75, 1.67, 21.74], [1.35, 1.79, 21.29], [2.96, 3.32, 20.75], [5.64, 6.51, 31.08], [4.22, 4.94, 30.75], [1.99, 4.93, 30.37], [5.48, 4.94, 29.58], [3.78, 6.51, 29.23], [0.97, 6.51, 28.44], [2.58, 4.94, 28.09], [4.77, 4.93, 27.41], [1.32, 4.94, 26.81], [2.95, 6.51, 26.44], [0.12, 6.51, 25.62], [4.14, 4.94, 25.23], [1.96, 4.93, 24.62], [5.4, 4.94, 23.98], [3.77, 6.52, 23.62], [0.96, 6.52, 22.89], [2.6, 4.94, 22.41], [4.76, 5.01, 21.78], [1.29, 4.99, 21.26], [2.86, 6.57, 20.83], [5.64, 9.66, 31.08], [4.22, 8.09, 30.75], [1.99, 8.08, 30.37], [5.48, 8.09, 29.58], [3.78, 9.66, 29.23], [0.97, 9.66, 28.44], [2.58, 8.09, 28.09], [4.77, 8.09, 27.41], [1.32, 8.09, 26.81], [2.95, 9.66, 26.44], [0.13, 9.67, 25.61], [4.14, 8.09, 25.24], [1.95, 8.1, 24.62], [5.39, 8.1, 23.98], [3.79, 9.66, 23.6], [0.95, 9.67, 22.83], [2.61, 8.13, 22.43], [4.76, 8.15, 21.74], [1.32, 8.11, 21.28], [2.85, 9.71, 20.8], [5.64, 0.21, 31.08], [4.22, 11.24, 30.75], [1.99, 11.23, 30.37], [5.48, 11.24, 29.58], [3.78, 0.21, 29.23], [0.97, 0.21, 28.44], [2.58, 11.24, 28.09], [4.77, 11.24, 27.41], [1.32, 11.24, 26.81], [2.95, 0.21, 26.44], [0.12, 0.21, 25.61], [4.15, 11.23, 25.22], [1.95, 11.23, 24.62], [5.38, 11.23, 23.95], [3.79, 0.19, 23.6], [0.95, 0.18, 22.82], [2.67, 11.19, 22.46], [4.8, 11.25, 21.58], [1.38, 11.13, 21.32], [2.79, 0.13, 20.87]], "largest_force_eV_per_A": 0.065}, "notes_on_the_results": {"warnings": ["The joined cell has rearranged, moving an atom of Al in Cr₂AlC by 2.5 Å, and another search could end elsewhere.", "The crystals have begun to react or mix, and the values include that. These atoms have lost at least half of their shortest bonds to their own crystal, and are bonded to the other: 1 Cr of Cr₂AlC (from C to B)."]}, "run_times": ["structure search with the learned potential PET-MAD and D3 (160 atoms): 256 s on 16 vCPUs (Intel Xeon).", "r²SCAN+rVV10 relaxation of a slab in our DFT code, 7 runs (80 to 160 atoms): 69 to 1,214 s each on 16 vCPUs (AMD EPYC, Intel Xeon).", "r²SCAN+rVV10 single point of a slab in our DFT code, 7 runs (80 to 160 atoms): 40 to 495 s each on 16 vCPUs (AMD EPYC)."]}